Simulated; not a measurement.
{"material": "In₀.₄₃₇₅Ga₀.₅₆₂₅As₀.₈₁₂₅P₀.₁₈₇₅/MgSe on InP(110)", "family": "junctions between semiconductors of different families", "design": {"substrate": "InP", "face": "110", "first": "In0.4375Ga0.5625As0.8125P0.1875", "second": "MgSe"}, "junction": "In₀.₄₃₇₅Ga₀.₅₆₂₅As₀.₈₁₂₅P₀.₁₈₇₅/MgSe on InP(110)", "substrate": "InP", "face": "110", "method": "VASP. Each layer is strained to the substrate's lattice and relaxed in r²SCAN+rVV10. Its band edges are HSE06's, plus the shift that spin–orbit coupling gives the valence edge in r²SCAN. A superlattice of the two, relaxed in r²SCAN, lines them up. An alloy's conduction edge is the centre of its lowest unfolded valley. Its valence edge comes from the centre of its cell's three top levels, split again by the standard three-band formula, with its parents' calculated splitting under this strain and the cell's own strength of spin–orbit coupling.", "check_against_measurements": {"summary": "Against 14 measured junctions between families, the barrier for holes missed by 0.38 eV on average and by up to 0.75. Ten have germanium or its tin alloy as one side, six of them from one laboratory, and all ten steps came out too large in size. Only two join a III–V to a II–VI, and both came out about 0.2 eV too small. The other two, with silicon and copper chloride, came out 0.6 eV too small, and silicon-rich layers were left out of these rules after that was seen. Ten were measured on (001), where the offset depends on the interface's make-up, and all were calculated on (110). Barriers for electrons missed by 0.34 on average, their changes were no better than predicting none, and the gaps weren't scored.", "properties": {"barrier for holes": {"bar": "missed, with values 0.38 eV off on average against a bar of 0.34, though its error in a change is 0.17 where predicting no change has 0.49", "least_change_taken_as_resolved": "0.65 eV"}}, "failed": {"barrier for electrons": "an error in a change of 0.34 eV, against a bar of 0.17 and 0.33 for predicting no change"}}, "limits": "The atoms are at rest and the interfaces abrupt. Each layer is taken as coherent and uniform, whether or not it could be grown so. This method's gaps are mostly too small, by up to about 0.3 eV in cubic III–V compounds, 0.5 in cubic II–VI ones and 0.9 in ZnO, so it can close a narrow gap that is really open. Real interfaces between families mix and dope each other, which is left out. Against the centre of the top levels in cells of 256 atoms, in r²SCAN without spin–orbit coupling, an alloy's valence edge was mostly within 0.04 eV, but up to 0.12 too low in alloys of very unlike anions, whose highest, partly localised level lay up to 0.18 above it. The small cell also mixes the valleys, so the conduction edge can lie 0.3 eV above the cell's lowest level, and is then uncertain by about 0.1.", "definition": "A barrier is the step in energy that a carrier meets in passing from the first layer into the second, as the mean of the superlattice's two interfaces. For electrons it is the second layer's conduction edge less the first's, and for holes the first layer's valence edge less the second's.", "barriers_eV": {"HSE06": {"electrons": 0.967, "holes": 1.916}, "HSE06 with spin–orbit coupling": {"electrons": 0.967, "holes": 1.864}}, "alignment_as_calculated": "of type I, with both carriers in the first layer", "first_layer": {"material": "In0.4375Ga0.5625As0.8125P0.1875", "cell": "one special quasirandom structure of 32 atoms", "unstrained_a_by_Vegards_law_A": 5.802, "mean_strain_in_plane_percent": 1.43, "strain_along_growth_axis_percent": -0.87, "mean_tensile_stress_in_plane_GPa": 2.0, "mean_bond_lengths_A": {"Ga–As": 2.479, "Ga–P": 2.417, "In–As": 2.626, "In–P": 2.568}, "band_gap_eV": {"HSE06": 0.761, "HSE06 with spin–orbit coupling": 0.703}, "HSE06_valleys_above_conduction_edge_eV": {"Γ": [0.0], "L": [0.7, 0.69, 0.9, 0.88], "X": [1.24, 1.24, 1.15], "Δ": [1.27, 1.27, 1.21]}, "splitting_of_top_two_valence_bands_from_its_parents_under_this_strain_eV": 0.116, "small_cells_own_highest_level_above_the_valence_edge_eV": 0.027, "structure_before_relaxing": {"cell_A": [[8.323, 0.0, 0.0], [0.0, 11.77, 0.0], [0.0, 0.0, 8.136]], "symbols": ["In", "As", "In", "As", "Ga", "As", "In", "As", "Ga", "As", "Ga", "As", "Ga", "As", "In", "As", "In", "P", "Ga", "P", "In", "As", "Ga", "As", "In", "P", "Ga", "As", "Ga", "As", "Ga", "As"], "positions_A": [[0.0, 0.0, 1.017], [0.0, 1.471, 3.051], [2.081, 2.942, 3.051], [2.081, 4.414, 1.017], [0.0, 0.0, 5.085], [0.0, 1.471, 7.119], [2.081, 2.942, 7.119], [2.081, 4.414, 5.085], [0.0, 5.885, 1.017], [0.0, 7.356, 3.051], [2.081, 8.828, 3.051], [2.081, 10.299, 1.017], [0.0, 5.885, 5.085], [0.0, 7.356, 7.119], [2.081, 8.828, 7.119], [2.081, 10.299, 5.085], [4.161, 0.0, 1.017], [4.161, 1.471, 3.051], [6.242, 2.942, 3.051], [6.242, 4.414, 1.017], [4.161, 0.0, 5.085], [4.161, 1.471, 7.119], [6.242, 2.942, 7.119], [6.242, 4.414, 5.085], [4.161, 5.885, 1.017], [4.161, 7.356, 3.051], [6.242, 8.828, 3.051], [6.242, 10.299, 1.017], [4.161, 5.885, 5.085], [4.161, 7.356, 7.119], [6.242, 8.828, 7.119], [6.242, 10.299, 5.085]]}, "structure_after_relaxing": {"cell_A": [[8.323, 0.0, 0.0], [0.0, 11.77, 0.0], [0.0, 0.0, 8.134]], "symbols": ["In", "As", "In", "As", "Ga", "As", "In", "As", "Ga", "As", "Ga", "As", "Ga", "As", "In", "As", "In", "P", "Ga", "P", "In", "As", "Ga", "As", "In", "P", "Ga", "As", "Ga", "As", "Ga", "As"], "positions_A": [[-0.047, -0.062, 1.038], [-0.114, 1.495, 3.139], [2.094, 2.948, 3.083], [1.98, 4.538, 1.029], [-0.065, -0.033, 5.052], [-0.103, 1.463, 7.021], [2.051, 2.994, 7.076], [2.099, 4.648, 5.063], [-0.1, 5.843, 1.048], [-0.027, 7.331, 3.046], [2.094, 8.742, 3.087], [2.108, 10.219, 1.127], [-0.047, 5.894, 5.057], [-0.115, 7.242, 7.128], [2.05, 8.764, 7.092], [1.991, 10.338, 4.985], [4.226, 0.003, 1.072], [4.285, 1.61, 3.043], [6.236, 2.987, 3.034], [6.334, 4.345, 1.041], [4.223, 0.019, 5.033], [4.268, 1.59, 7.127], [6.274, 3.028, 7.128], [6.233, 4.452, 5.052], [4.247, 5.892, 1.075], [4.175, 7.429, 3.147], [6.22, 8.723, 3.086], [6.227, 10.079, 1.028], [4.215, 5.955, 5.022], [4.268, 7.351, 7.024], [6.266, 8.758, 7.084], [6.328, 10.195, 5.072]]}}, "second_layer": {"material": "MgSe", "cell": "four atoms", "unstrained_a_by_Vegards_law_A": 5.934, "mean_strain_in_plane_percent": -0.83, "strain_along_growth_axis_percent": 0.78, "mean_tensile_stress_in_plane_GPa": -0.6, "mean_bond_lengths_A": {"Mg–Se": 2.562}, "band_gap_eV": {"HSE06": 3.644, "HSE06 with spin–orbit coupling": 3.533}, "HSE06_valleys_above_conduction_edge_eV": {"Γ": [-0.0], "X": [0.62, 0.62, 0.6], "Δ": [0.81, 0.81, 0.79], "L": [1.65, 1.65, 1.58, 1.58]}, "r2SCAN_splitting_of_top_two_valence_bands_eV": 0.054, "structure_before_relaxing": {"cell_A": [[4.161, 0.0, 0.0], [0.0, 5.885, 0.0], [0.0, 0.0, 4.217]], "symbols": ["Mg", "Se", "Mg", "Se"], "positions_A": [[0.0, 0.0, 1.054], [0.0, 1.471, 3.163], [2.081, 2.942, 3.163], [2.081, 4.414, 1.054]]}, "structure_after_relaxing": {"cell_A": [[4.161, 0.0, 0.0], [0.0, 5.885, 0.0], [0.0, 0.0, 4.229]], "symbols": ["Mg", "Se", "Mg", "Se"], "positions_A": [[-0.0, 0.008, 1.057], [0.0, 1.463, 3.172], [2.081, 2.95, 3.172], [2.081, 4.406, 1.057]]}}, "superlattice_before_relaxing": {"cell_A": [[8.323, 0.0, 0.0], [0.0, 11.77, 0.0], [0.0, 0.0, 33.182]], "symbols": ["In", "As", "In", "As", "Ga", "As", "In", "As", "Ga", "As", "Ga", "As", "Ga", "As", "In", "As", "In", "P", "Ga", "P", "In", "As", "Ga", "As", "In", "P", "Ga", "As", "Ga", "As", "Ga", "As", "In", "As", "In", "As", "Ga", "As", "In", "As", "Ga", "As", "Ga", "As", "Ga", "As", "In", "As", "In", "P", "Ga", "P", "In", "As", "Ga", "As", "In", "P", "Ga", "As", "Ga", "As", "Ga", "As", "Mg", "Se", "Mg", "Se", "Mg", "Se", "Mg", "Se", "Mg", "Se", "Mg", "Se", "Mg", "Se", "Mg", "Se", "Mg", "Se", "Mg", "Se", "Mg", "Se", "Mg", "Se", "Mg", "Se", "Mg", "Se", "Mg", "Se", "Mg", "Se", "Mg", "Se", "Mg", "Se", "Mg", "Se", "Mg", "Se", "Mg", "Se", "Mg", "Se", "Mg", "Se", "Mg", "Se", "Mg", "Se", "Mg", "Se", "Mg", "Se", "Mg", "Se", "Mg", "Se", "Mg", "Se", "Mg", "Se", "Mg", "Se"], "positions_A": [[8.275, 11.708, 1.038], [8.209, 1.495, 3.139], [2.094, 2.948, 3.083], [1.98, 4.538, 1.029], [8.258, 11.737, 5.052], [8.22, 1.463, 7.021], [2.051, 2.994, 7.076], [2.099, 4.648, 5.063], [8.223, 5.843, 1.048], [8.296, 7.331, 3.046], [2.094, 8.742, 3.087], [2.108, 10.219, 1.127], [8.275, 5.894, 5.057], [8.208, 7.242, 7.128], [2.05, 8.764, 7.092], [1.991, 10.338, 4.985], [4.226, 0.003, 1.072], [4.285, 1.61, 3.043], [6.236, 2.987, 3.034], [6.334, 4.345, 1.041], [4.223, 0.019, 5.033], [4.268, 1.59, 7.127], [6.274, 3.028, 7.128], [6.233, 4.452, 5.052], [4.247, 5.892, 1.075], [4.175, 7.429, 3.147], [6.22, 8.723, 3.086], [6.227, 10.079, 1.028], [4.215, 5.955, 5.022], [4.268, 7.351, 7.024], [6.266, 8.758, 7.084], [6.328, 10.195, 5.072], [8.275, 11.708, 9.172], [8.209, 1.495, 11.273], [2.094, 2.948, 11.216], [1.98, 4.538, 9.163], [8.258, 11.737, 13.186], [8.22, 1.463, 15.155], [2.051, 2.994, 15.21], [2.099, 4.648, 13.197], [8.223, 5.843, 9.182], [8.296, 7.331, 11.18], [2.094, 8.742, 11.22], [2.108, 10.219, 9.261], [8.275, 5.894, 13.191], [8.208, 7.242, 15.261], [2.05, 8.764, 15.226], [1.991, 10.338, 13.119], [4.226, 0.003, 9.206], [4.285, 1.61, 11.177], [6.236, 2.987, 11.168], [6.334, 4.345, 9.175], [4.223, 0.019, 13.167], [4.268, 1.59, 15.261], [6.274, 3.028, 15.262], [6.233, 4.452, 13.186], [4.247, 5.892, 9.209], [4.175, 7.429, 11.28], [6.22, 8.723, 11.22], [6.227, 10.079, 9.162], [4.215, 5.955, 13.156], [4.268, 7.351, 15.158], [6.266, 8.758, 15.218], [6.328, 10.195, 13.206], [0.0, 0.008, 17.325], [0.0, 1.463, 19.439], [2.081, 2.95, 19.439], [2.081, 4.406, 17.325], [0.0, 0.008, 21.553], [0.0, 1.463, 23.668], [2.081, 2.95, 23.668], [2.081, 4.406, 21.553], [0.0, 0.008, 25.782], [0.0, 1.463, 27.896], [2.081, 2.95, 27.896], [2.081, 4.406, 25.782], [0.0, 0.008, 30.011], [0.0, 1.463, 32.125], [2.081, 2.95, 32.125], [2.081, 4.406, 30.011], [0.0, 5.893, 17.325], [0.0, 7.348, 19.439], [2.081, 8.835, 19.439], [2.081, 10.291, 17.325], [0.0, 5.893, 21.553], [0.0, 7.348, 23.668], [2.081, 8.835, 23.668], [2.081, 10.291, 21.553], [0.0, 5.893, 25.782], [0.0, 7.348, 27.896], [2.081, 8.835, 27.896], [2.081, 10.291, 25.782], [0.0, 5.893, 30.011], [0.0, 7.348, 32.125], [2.081, 8.835, 32.125], [2.081, 10.291, 30.011], [4.161, 0.008, 17.325], [4.161, 1.463, 19.439], [6.242, 2.95, 19.439], [6.242, 4.406, 17.325], [4.161, 0.008, 21.553], [4.161, 1.463, 23.668], [6.242, 2.95, 23.668], [6.242, 4.406, 21.553], [4.161, 0.008, 25.782], [4.161, 1.463, 27.896], [6.242, 2.95, 27.896], [6.242, 4.406, 25.782], [4.161, 0.008, 30.011], [4.161, 1.463, 32.125], [6.242, 2.95, 32.125], [6.242, 4.406, 30.011], [4.161, 5.893, 17.325], [4.161, 7.348, 19.439], [6.242, 8.835, 19.439], [6.242, 10.291, 17.325], [4.161, 5.893, 21.553], [4.161, 7.348, 23.668], [6.242, 8.835, 23.668], [6.242, 10.291, 21.553], [4.161, 5.893, 25.782], [4.161, 7.348, 27.896], [6.242, 8.835, 27.896], [6.242, 10.291, 25.782], [4.161, 5.893, 30.011], [4.161, 7.348, 32.125], [6.242, 8.835, 32.125], [6.242, 10.291, 30.011]]}, "superlattice_after_relaxing": {"cell_A": [[8.323, 0.0, 0.0], [0.0, 11.77, 0.0], [0.0, 0.0, 33.182]], "symbols": ["In", "As", "In", "As", "Ga", "As", "In", "As", "Ga", "As", "Ga", "As", "Ga", "As", "In", "As", "In", "P", "Ga", "P", "In", "As", "Ga", "As", "In", "P", "Ga", "As", "Ga", "As", "Ga", "As", "In", "As", "In", "As", "Ga", "As", "In", "As", "Ga", "As", "Ga", "As", "Ga", "As", "In", "As", "In", "P", "Ga", "P", "In", "As", "Ga", "As", "In", "P", "Ga", "As", "Ga", "As", "Ga", "As", "Mg", "Se", "Mg", "Se", "Mg", "Se", "Mg", "Se", "Mg", "Se", "Mg", "Se", "Mg", "Se", "Mg", "Se", "Mg", "Se", "Mg", "Se", "Mg", "Se", "Mg", "Se", "Mg", "Se", "Mg", "Se", "Mg", "Se", "Mg", "Se", "Mg", "Se", "Mg", "Se", "Mg", "Se", "Mg", "Se", "Mg", "Se", "Mg", "Se", "Mg", "Se", "Mg", "Se", "Mg", "Se", "Mg", "Se", "Mg", "Se", "Mg", "Se", "Mg", "Se", "Mg", "Se", "Mg", "Se", "Mg", "Se"], "positions_A": [[8.308, 11.685, 1.152], [8.217, 1.611, 3.134], [2.095, 3.077, 3.029], [1.984, 4.532, 0.876], [8.26, 11.851, 5.055], [8.222, 1.569, 7.029], [2.055, 3.096, 7.076], [2.099, 4.74, 5.048], [8.271, 5.857, 1.159], [8.313, 7.448, 3.057], [2.1, 8.872, 3.07], [2.117, 10.204, 1.02], [8.276, 5.993, 5.059], [8.21, 7.347, 7.124], [2.051, 8.873, 7.085], [1.993, 10.451, 4.98], [4.189, 0.008, 1.145], [4.28, 1.723, 3.012], [6.236, 3.11, 3.049], [6.328, 4.478, 1.099], [4.226, 0.131, 5.016], [4.271, 1.69, 7.121], [6.275, 3.129, 7.142], [6.232, 4.547, 5.078], [4.196, 5.911, 1.184], [4.17, 7.548, 3.158], [6.223, 8.847, 3.088], [6.215, 10.163, 1.03], [4.213, 6.055, 5.028], [4.267, 7.455, 7.029], [6.267, 8.864, 7.094], [6.332, 10.301, 5.086], [8.279, 11.816, 9.184], [8.209, 1.602, 11.286], [2.092, 3.068, 11.252], [1.98, 4.634, 9.175], [8.262, 11.858, 13.214], [8.216, 1.503, 15.228], [2.065, 2.984, 15.18], [2.096, 4.756, 13.264], [8.224, 5.944, 9.173], [8.294, 7.427, 11.168], [2.092, 8.842, 11.218], [2.108, 10.322, 9.259], [8.274, 6.02, 13.198], [8.221, 7.357, 15.251], [2.07, 8.813, 15.13], [1.994, 10.459, 13.101], [4.223, 0.112, 9.211], [4.282, 1.722, 11.183], [6.235, 3.096, 11.162], [6.332, 4.451, 9.174], [4.214, 0.142, 13.183], [4.26, 1.583, 15.355], [6.244, 2.973, 15.087], [6.226, 4.567, 13.17], [4.242, 5.995, 9.216], [4.172, 7.527, 11.292], [6.218, 8.827, 11.224], [6.227, 10.188, 9.171], [4.211, 6.088, 13.199], [4.271, 7.399, 15.258], [6.262, 8.803, 15.131], [6.319, 10.318, 13.195], [-0.036, -0.032, 17.316], [-0.004, 1.361, 19.464], [2.083, 2.835, 19.487], [2.079, 4.398, 17.457], [0.0, -0.094, 21.568], [-0.002, 1.37, 23.667], [2.08, 2.854, 23.669], [2.082, 4.315, 21.571], [-0.003, -0.092, 25.77], [-0.003, 1.359, 27.878], [2.078, 2.838, 27.842], [2.079, 4.32, 25.762], [-0.006, -0.087, 29.99], [-0.021, 1.403, 32.086], [2.058, 2.911, 32.053], [2.072, 4.312, 29.919], [-0.029, 5.844, 17.347], [-0.002, 7.266, 19.475], [2.086, 8.739, 19.452], [2.08, 10.278, 17.383], [0.0, 5.799, 21.574], [-0.002, 7.25, 23.683], [2.08, 8.734, 23.671], [2.083, 10.191, 21.564], [-0.004, 5.803, 25.8], [-0.003, 7.258, 27.918], [2.078, 8.745, 27.886], [2.079, 10.194, 25.775], [-0.008, 5.781, 30.017], [-0.03, 7.196, 32.18], [2.06, 8.715, 32.1], [2.072, 10.194, 30.002], [4.204, -0.045, 17.356], [4.171, 1.362, 19.492], [6.245, 2.844, 19.419], [6.26, 4.276, 17.262], [4.165, -0.095, 21.589], [4.165, 1.373, 23.682], [6.244, 2.865, 23.655], [6.244, 4.31, 21.528], [4.163, -0.092, 25.782], [4.161, 1.357, 27.892], [6.241, 2.846, 27.888], [6.242, 4.308, 25.778], [4.16, -0.088, 30.009], [4.18, 1.461, 32.072], [6.265, 2.985, 32.215], [6.245, 4.295, 30.002], [4.205, 5.833, 17.323], [4.17, 7.257, 19.456], [6.244, 8.738, 19.423], [6.251, 10.159, 17.263], [4.165, 5.798, 21.56], [4.164, 7.253, 23.664], [6.243, 8.738, 23.65], [6.244, 10.191, 21.535], [4.164, 5.799, 25.773], [4.161, 7.259, 27.878], [6.24, 8.743, 27.871], [6.242, 10.191, 25.76], [4.164, 5.764, 29.957], [4.169, 7.261, 32.038], [6.245, 8.737, 32.073], [6.242, 10.2, 29.977]]}, "run_times": ["r²SCAN+rVV10 relaxation of a strained layer in VASP, 2 runs (4 to 32 atoms): 126 to 2,658 s each on 16 vCPUs (AMD EPYC, Intel Xeon).", "r²SCAN and HSE06 levels of a strained layer in VASP, 2 runs (4 to 32 atoms): 70 to 1,955 s each on 16 vCPUs (AMD EPYC, Intel Xeon).", "r²SCAN levels of a strained layer, without and with spin–orbit coupling, in VASP, 2 runs (4 to 32 atoms): 43 to 685 s each on 16 vCPUs (AMD EPYC, Intel Xeon).", "r²SCAN relaxation of the superlattice in VASP (128 atoms): 2,064 s on 60 vCPUs (Intel Xeon)."]}